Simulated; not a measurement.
{"formula": "Y4IrIn", "space_group": "F-43m", "property": "surface energy and work function", "of": {"face": "(1 1 0)", "terminations": ["In, with 5 Y at 0.26 Å beneath it as cut", "Y6Ir2In2, with In at 1.61 Å beneath it as cut"]}, "method": {"name": "r²SCAN on a slab", "program": "dft", "known_error": "In our r²SCAN tests on four faces of Fe and Ni, work functions were 0.25 to 1.0 eV too low, and Fe's mean surface energy matched measurement; other magnets' are untested."}, "notes": ["The slab was started in the crystal's magnetic order, and no other was tried at the face.", "The surface stress is rough: in our test on one face of a metal, it went from 0.8 to 1.9 N/m with the mesh and the thickness.", "The cut breaks 15.1 Y–Y (3.46 to 3.69 Å), 7.5 Y–In (3.25 to 3.47 Å), 7.5 Y–Ir (2.81 to 3.46 Å) and 2.3 In–In (3.21 Å) bonds per nm², for the two new faces together.", "The slab's two sides differ, so its energy and stress are their means, and any pair of numbers is in the order of the terminations.", "The slab is bare and stoichiometric. A learned potential (PET-OMat) chose its cut and starting positions, from which r²SCAN relaxed it, with its middle held. A reconstruction may have been missed, and no other thickness was tried.", "The values leave out spin–orbit coupling."], "caution": "Some of these results are doubtful; see the notes after them.", "values": {"mean_surface_energy_J_per_m2": 1.2, "work_function_eV": [3.39, 3.15], "mean_tensile_surface_stress_averaged_over_directions_N_per_m": 0.5, "outer_atoms_move_out_from_slab_middle_A": [{"In": -0.15}, {"Y": {"least": -0.23, "greatest": 1.09}, "Ir": -0.37, "In": -0.09}]}, "structure": {"cell": {"a": 13.688}, "sites": [["Y", "16e", 0.0987, 0.0987, 0.0987], ["Y", "24f", 0.3093, 0, 0], ["Y", "24g", 0.5581, 0.25, 0.25], ["Ir", "16e", 0.8907, 0.8907, 0.8907], ["In", "16e", 0.333, 0.333, 0.333]], "relaxed_in": "r²SCAN", "starting_structure": "a calculated one from the Materials Project", "slab": {"atoms": 72, "thickness_A": 14.5, "surface_cell": {"a": 9.68, "b": 13.69, "gamma": 90.0}}}, "ground_state": {"method": "r²SCAN", "program": "dft", "energy_above_hull_meV_per_atom": 7, "magnetic_order": "ferromagnetic", "kind_of_order_is_decided_in_this_method": false}, "notes_on_the_results": {"notes": ["Relaxing moves Y atoms by up to 2.5 Å, so the values are of a face that has rearranged, and may no longer end as it was cut.", "Another cut of this face, which the learned potential puts about as low or lower, wasn't calculated to the end or failed a check.", "The remaining notes are on the crystal's structure and ground state.", "DFT often gives a metal weak moments that the real one lacks, so this one's may not be real.", "The moments vanish in a run with spin–orbit coupling, so the magnetic order that is given may exist only without it."]}, "run_times": {"this_property": ["The learned potential PET-OMat, first guess at the structure, which DFT may not use (24 atoms): 8 s on 4 vCPUs (Intel Xeon).", "The learned potential PET-OMat, screening and relaxations of candidate slabs, 3 runs (at most 96 atoms): from 73 s (1 face) to 3.0 min (8 faces) on 16 vCPUs, summing to 5.4 min.", "r²SCAN relaxation in a fixed cell, 5 runs (spin-polarised, cell with vacuum): from 3.0 min (48 atoms, 16 k-points, 5 steps) to 52 min (72 atoms, 12 k-points, 6 steps) on 16 vCPUs, summing to 1.9 h.", "r²SCAN relaxation in a fixed cell (96 atoms, 8 k-points, spin-polarised, cell with vacuum, 5 steps): 12 min on 32 vCPUs (Intel Xeon).", "r²SCAN single point, 3 runs (spin-polarised): from 9 s (48 atoms, 36 k-points, cell with vacuum) to 17 s (24 atoms, 324 k-points) on one H100 GPU, summing to 38 s.", "r²SCAN single point, 6 runs (spin-polarised): from 7.7 min (24 atoms, 336 k-points) to 40 min (72 atoms, 24 k-points, cell with vacuum) on 16 vCPUs, summing to 1.8 h.", "r²SCAN single point (48 atoms, 180 k-points, spin-polarised): 16 min on 32 vCPUs (Intel Xeon).", "Together these used 76 vCPU-hours and 38 s of an H100.", "These runs were for 6 cuts of its faces together."]}}